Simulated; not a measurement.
{"formula": "Pd8Bi2Sb", "space_group": "C2/m", "property": "Mössbauer parameters", "of": {"nucleus": "121Sb"}, "method": {"name": "r²SCAN", "program": "dft", "known_error": "In our tests its isomer shifts missed 16 measured ones by 0.5 mm/s on average, and its quadrupole couplings missed 83 measured ones of various elements, three of them Sb's, by 10% in the median."}, "notes": ["The parameters are for atoms at rest. Velocities are for the γ ray of 37.13 keV. The coupling is eQVzz, for the ground level's tabulated quadrupole moment Q of −543 mb (Stone, IAEA, INDC(NDS)-0833, 2021).", "The isomer shift is against InSb, from the density at the nucleus by a straight line that is fitted to the measured shifts of 16 sites. In our tests that line put InSb itself at +0.47 mm/s, and not at zero. How well it ranks similar crystals hasn't been tested.", "Spin–orbit coupling is left out, which can move the gradients at and beside Bi and Sb. In our tests it moved some heavy elements' by next to nothing, and Bi's in Bi₂Se₃ by over half."], "values": {"sites": {"Sb": {"isomer_shift_mm_per_s": 1.37, "quadrupole_coupling_mm_per_s": 2.55, "Vzz_1e21_V_per_m2": -5.81, "asymmetry": 0.27, "Vzz_axis": "at 38° to its shortest bond (to Pd)"}}}, "structure": {"cell": {"a": 15.063, "b": 4.271, "c": 6.231, "beta": 106.16}, "sites": [["Pd", "4i", 0.0837, 0, 0.4409], ["Pd", "4i", 0.1676, 0, 0.9214], ["Pd", "4i", 0.3453, 0, 0.7952], ["Pd", "4i", 0.4697, 0, 0.2474], ["Bi", "4i", 0.3004, 0, 0.3356], ["Sb", "2a", 0, 0, 0]], "relaxed_in": "r²SCAN", "starting_structure": "a calculated one from the Alexandria database"}, "ground_state": {"method": "r²SCAN", "program": "dft", "energy_above_hull_meV_per_atom": 28, "magnetic_order": "none"}, "notes_on_the_results": {"notes": ["By Löwdin's projections, Sb's valence shell holds 1.56 s and 3.23 p electrons, of which the p orbital along the axis of Vzz holds 1.09 electrons, and the two across it 1.07 each on average. These counts move charge from anions to cations, so they compare only between sites with like neighbours, and to about 0.03 electron. In our tests an imbalance of under 0.2 electron followed the gradient poorly. In a few test crystals an s electron was worth about −19 mm/s of shift, and a p electron +1."]}, "run_times": {"this_property": ["r²SCAN single point with electric field gradients, 2 runs (11 atoms): 18 s (450 k-points) and 33 s (1,080 k-points) on 16 vCPUs (AMD EPYC).", "r²SCAN single point (11 atoms, 450 k-points): 24 s on 16 vCPUs (AMD EPYC).", "Together these used 20 vCPU-minutes."]}}